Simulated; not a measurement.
{"formula": "CrTiF6", "space_group": "C2/m", "property": "infrared spectrum", "method": {"name": "r²SCAN+U (U = 1 eV on Cr and 1.4 eV on Ti), from the harmonic vibrations at Γ and the Born charges, with those charges from Berry phases, and with the electronic permittivity in HSE06", "program": "dft", "known_error": "In our tests of r²SCAN on 200 measured infrared and Raman lines of 41 crystals, half of the frequencies were within 1.6% and nine in ten within 7%, soft ones worst, but no intensity was compared with a measurement; none of those tests was on a magnet."}, "notes": ["In our tests HSE06's electronic permittivity was 5% below the measured one in MnO, and 7 to 25% below PBEsol+U's in four oxides.", "By symmetry, the optical modes are 5Ag + 4Bg, seen in Raman spectra alone; and 5Au + 7Bu, seen in infrared spectra alone.", "Only a few kinds of bond are examined in naming a mode's motion, so it may also stretch others.", "The lines are at their harmonic, transverse frequencies, and a negative one is imaginary. Stability away from Γ wasn't calculated. Intensities are areas, averaged over directions and for a mole of the formula as it's written. A relative one has the largest as 100, and is null where symmetry forbids the line. Brackets give the direction of the field that is absorbed. Only the main shares of the kinetic energy are given.", "The remaining notes are on the crystal's structure and ground state.", "In our tests on five chlorides and bromides, the gap in r²SCAN with a U was up to 1.5 eV too narrow. We have tested no fluoride, whose gap may be several eV too narrow.", "r²SCAN+U can choose the wrong magnetic order, or give one to a crystal that really has none."], "caution": "Some of these results are doubtful; see the notes after them.", "values": {"infrared_active_lines": 12, "strongest_line_cm-1": null, "as_calculated_for_the_unstable_structure": {"strongest_line_cm-1": 524, "its_intensity_km_per_mol": 1116, "total_intensity_km_per_mol": 3660, "highest_polar_longitudinal_frequency_cm-1": 718, "lines": [{"frequency_cm-1": -36, "symmetry": "Bg", "relative_intensity": null, "raman_active": true, "kinetic_energy": "F 100%"}, {"frequency_cm-1": 108, "symmetry": "Bg", "relative_intensity": null, "raman_active": true, "kinetic_energy": "F 100%"}, {"frequency_cm-1": 190, "symmetry": "Au (∥ b)", "relative_intensity": 0, "raman_active": false, "kinetic_energy": "F 98%"}, {"frequency_cm-1": 196, "symmetry": "Bu (⊥ b)", "relative_intensity": 6, "raman_active": false, "kinetic_energy": "F 89%"}, {"frequency_cm-1": 206, "symmetry": "Au (∥ b)", "relative_intensity": 0, "raman_active": false, "kinetic_energy": "F 93%"}, {"frequency_cm-1": 208, "symmetry": "Ag", "relative_intensity": null, "raman_active": true, "kinetic_energy": "F 100%"}, {"frequency_cm-1": 252, "symmetry": "Bu (⊥ b)", "relative_intensity": 13, "raman_active": false, "kinetic_energy": "F 55%, Ti 28%, Cr 16%"}, {"frequency_cm-1": 261, "symmetry": "Au (∥ b)", "relative_intensity": 18, "raman_active": false, "kinetic_energy": "F 70%, Ti 17%"}, {"frequency_cm-1": 262, "symmetry": "Ag", "relative_intensity": null, "raman_active": true, "kinetic_energy": "F 100%"}, {"frequency_cm-1": 269, "symmetry": "Bu (⊥ b)", "relative_intensity": 9, "raman_active": false, "kinetic_energy": "F 52%, Ti 27%, Cr 21%"}, {"frequency_cm-1": 282, "symmetry": "Bg", "relative_intensity": null, "raman_active": true, "kinetic_energy": "F 100%"}, {"frequency_cm-1": 305, "symmetry": "Ag", "relative_intensity": null, "raman_active": true, "kinetic_energy": "F 100%"}, {"frequency_cm-1": 405, "symmetry": "Bg", "relative_intensity": null, "raman_active": true, "kinetic_energy": "F 100%", "motion": "stretches Cr–F and Ti–F"}, {"frequency_cm-1": 414, "symmetry": "Bu (⊥ b)", "relative_intensity": 6, "raman_active": false, "kinetic_energy": "Ti 41%, Cr 40%, F 19%"}, {"frequency_cm-1": 424, "symmetry": "Au (∥ b)", "relative_intensity": 1, "raman_active": false, "kinetic_energy": "Ti 46%, Cr 45%"}, {"frequency_cm-1": 425, "symmetry": "Bu (⊥ b)", "relative_intensity": 10, "raman_active": false, "kinetic_energy": "Ti 42%, F 31%, Cr 26%", "motion": "stretches Ti–F"}, {"frequency_cm-1": 495, "symmetry": "Ag", "relative_intensity": null, "raman_active": true, "kinetic_energy": "F 100%", "motion": "stretches Cr–F and Ti–F"}, {"frequency_cm-1": 510, "symmetry": "Bu (⊥ b)", "relative_intensity": 76, "raman_active": false, "kinetic_energy": "F 72%, Cr 26%", "motion": "stretches Cr–F"}, {"frequency_cm-1": 515, "symmetry": "Bu (⊥ b)", "relative_intensity": 87, "raman_active": false, "kinetic_energy": "F 75%, Cr 21%", "motion": "stretches Cr–F and Ti–F"}, {"frequency_cm-1": 524, "symmetry": "Au (∥ b)", "relative_intensity": 100, "raman_active": false, "kinetic_energy": "F 76%, Cr 16%", "motion": "stretches Cr–F and Ti–F"}, {"frequency_cm-1": 614, "symmetry": "Ag", "relative_intensity": null, "raman_active": true, "kinetic_energy": "F 100%", "motion": "stretches Cr–F and Ti–F"}]}}, "structure": {"cell": {"a": 9.042, "b": 5.544, "c": 5.129, "beta": 125}, "sites": [["Cr", "2a", 0, 0, 0], ["Ti", "2d", 0, 0.5, 0.5], ["F", "4i", 0.2446, 0, 0.3665], ["F", "8j", 0.0582, 0.2441, 0.8089]], "relaxed_in": "r²SCAN+U (U = 1 eV on Cr and 1.4 eV on Ti)", "starting_structure": "a calculated one from the Alexandria database"}, "ground_state": {"method": "r²SCAN+U", "program": "dft", "energy_above_hull_meV_per_atom": 3, "magnetic_order": "ferromagnetic", "kind_of_order_is_decided_in_this_method": false}, "notes_on_the_results": {"notes": ["The second strongest line, at 515 cm⁻¹, is 87% as strong as the strongest, so a small error could make them change places. No line or strength counts as a value, since the structure is unstable.", "The Born charges, as means over directions and each element's atoms, are 3.53 for Cr, 3.73 for Ti and −1.21 for F. A line's dipole needn't follow from the mean Born charges, since their principal values run from −2.54 to −0.56 for F.", "An imaginary frequency means that in r²SCAN+U the crystal would distort along that vibration. Moving the atoms along the vibration at 36i cm⁻¹ would lower the space group to P-1.", "The remaining notes are on the crystal's structure and ground state.", "Started from a learned potential's guess instead, DFT relaxes the crystal into another form, with space group P-1 and 12.51 Å³ per atom, which is 5 meV per atom lower, and which the energy above the hull doesn't count."]}, "run_times": {"this_property": ["r²SCAN+U finite-difference Γ-point phonons with their ground state (8 atoms, 192 k-points, spin-polarised): 3.4 min on 16 vCPUs (Intel Xeon).", "r²SCAN+U single point with Berry-phase polarisation, 15 runs (8 atoms, 392 k-points, spin-polarised): 17 to 55 s each on 16 vCPUs, summing to 8.2 min.", "HSE06 single point (8 atoms, 72 k-points, spin-polarised): 61 s on 16 vCPUs (Intel Xeon).", "HSE06 DFPT permittivity and Born charges with their ground state (8 atoms, 72 k-points, further k-points of its own for the field's response, spin-polarised): 3.0 min on 16 vCPUs (Intel Xeon).", "Together these used 4.2 vCPU-hours."]}}